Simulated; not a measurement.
{"formula": "Cs2HgCl2F2", "space_group": "I4/mmm", "property": "relaxed structure and formation energy", "method": {"name": "r²SCAN+rVV10", "program": "dft"}, "notes": ["A learned potential took the relaxation's first steps, and DFT finished it. No distortion of lower symmetry was looked for, except any that an order of spins or orbitals brings, so the crystal may be unstable against one.", "The values with spin–orbit coupling rest on a further run, with no atom moved. All the others leave it out.", "The hull is built from a list of measured and predicted phases of these elements, in the same method. Most of those were relaxed by a learned potential and then loosely by DFT, which in a few left the potential's cell as it was.", "The formation energy is relative to bcc Cs, solid Hg, Cl₂ molecules and F₂ molecules.", "Our list of phases has no other structure of this formula, so none was compared.", "The gap of a halide in r²SCAN+rVV10 is typically 25 to 35% too narrow, by our tests."], "structure": {"cell": {"a": 4.865, "c": 15.812}, "sites": [["Cs", "4e", 0, 0, 0.3784], ["Hg", "2a", 0, 0, 0], ["Cl", "4e", 0, 0, 0.1578], ["F", "4c", 0, 0.5, 0]], "relaxed_in": "r²SCAN+rVV10", "before_relaxation": {"source": "a calculated one, made by putting other elements into a structure from the Materials Project or the Crystallography Open Database and relaxing it with the learned potential PET-OMat", "space_group": "I4/mmm", "cell": {"a": 5.031, "c": 16.198}, "sites": [["Cs", "4e", 0, 0, 0.3785], ["Hg", "2a", 0, 0, 0], ["Cl", "4e", 0, 0, 0.1544], ["F", "4c", 0, 0.5, 0]]}}, "values": {"formation_energy_eV_per_atom": -2.134, "energy_above_hull_meV_per_atom": 0, "cohesive_energy_eV_per_atom": 3.09, "band_gap_eV": 2.72, "gap_is_direct": false, "least_direct_gap_eV": 3.79, "density_g_per_cm3": 5.1, "volume_Å3_per_atom": 26.74, "magnetic_order": "none", "formation_energy_with_spin_orbit_eV_per_atom": -2.128, "band_gap_with_spin_orbit_eV": 2.66, "least_direct_gap_with_spin_orbit_eV": 3.7, "dimensions_of_bonding": 3, "is_polar": false, "nearest_neighbours_Å": {"Hg–F": 2.43, "Hg–Cl": 2.5, "Cs–F": 3.1}, "neighbours": {"Cs": "4 F at 3.10 Å and 5 Cl at 3.49 Å", "Hg": "4 F at 2.43 Å and 2 Cl at 2.50 Å", "Cl": "1 Hg at 2.50 Å and 5 Cs at 3.49 Å", "F": "2 Hg at 2.43 Å (180° apart) and 4 Cs at 3.10 Å"}, "shortest_distances_of_other_pairs_Å": {"Cs–Cs": 3.85, "Cs–Hg": 3.94}, "lowest_mixture_of_other_formulas": [{"formula": "Cs3Hg2Cl2F5", "space_group": "I4/mmm", "share_of_atoms": 0.686, "formation_energy_eV_per_atom": -2.178, "structure_is_from": "Alexandria"}, {"formula": "Cs2HgCl4", "space_group": "I4/mmm", "share_of_atoms": 0.2, "formation_energy_eV_per_atom": -1.745, "structure_is_by_analogy": true}, {"formula": "CsCl", "space_group": "Pm-3m", "share_of_atoms": 0.114, "formation_energy_eV_per_atom": -2.341, "structure_is_from": "the Materials Project"}], "energy_above_that_mixture_meV_per_atom": -24}, "notes_on_the_results": {"notes": ["Through its 2 Cl and 4 F, Hg shares corners with 4 Hg (Hg–F–Hg 180°). That count leaves out Cs.", "The relaxed crystal is itself among the listed phases, one from Alexandria.", "No moments survive from a start with parallel spins.", "The band gap is indirect, from the zone-boundary point k = (0.5, 0.5, 0.5) to Γ. The least direct gap lies at Γ. Here k is in the reciprocal axes of the conventional cell."], "on_the_method": {"known_error": "On compounds with a large volume per atom in our tests, it missed measured formation enthalpies by 0.06 eV per atom and volumes by 1.7% on average. Its competing phases and elements may have used any of our builds. Put on one zero, their energies agreed within 0.13 meV per atom in nine of ten, but about one magnetic run in fifty ended in another state."}}, "run_times": {"relaxation_and_ground_state": ["The learned potential PET-MAD, first guess at the structure, which DFT may not use (7 atoms): 9 s on 4 vCPUs (AMD EPYC).", "r²SCAN+rVV10 single point, 3 runs (7 atoms): from 9 s (32 k-points) to 20 s (243 k-points) on 4 vCPUs (Intel Xeon), summing to 40 s.", "r²SCAN+rVV10 relaxation (7 atoms, 75 k-points, 6 steps): 14 s on 4 vCPUs (Intel Xeon).", "r²SCAN+rVV10 single point with band energies, 2 runs (7 atoms, 75 k-points): 6 s (bands at 7 k-points) and 13 s (bands at 39 k-points) on 4 vCPUs (Intel Xeon).", "r²SCAN+rVV10+SOC single point with band energies (7 atoms, 32 k-points, bands at 10 k-points): 19 s on 4 vCPUs (Intel Xeon).", "Together these used 6.7 vCPU-minutes."]}}